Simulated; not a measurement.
{"formula": "K3NaPa2Te6", "space_group": "C2/m", "property": "Bader charges", "method": {"name": "r²SCAN+rVV10, with Bader's analysis of the density", "program": "our DFT code", "known_error": "In our tests on over 100 crystals, our DFT code's and VASP's mean charges of an element differed by 0.01 e in the median, and by about 0.3 e at most, in perchlorates, where our DFT code's match a calculation with all the electrons."}, "notes": ["A Bader charge is not an oxidation state: in a salt it's usually smaller, and in an alloy it also counts how the atoms share the space.", "Our own script averages the atoms' charges, and gives any maximum of the density on a bond between two like atoms of a non-metal or metalloid to those atoms.", "The values leave out spin–orbit coupling.", "The remaining notes are on the crystal's structure and ground state.", "Few compounds of Pa have been made, so a missing competing phase is likelier than usual.", "A partly filled 5f shell has several states in r²SCAN, and a calculation can end in one that is up to 0.1 eV per atom above the lowest, with another gap and another ranking of the magnetic orders.", "Spin–orbit coupling, which is left out, splits the 5f bands of protactinium, and may change the band gap markedly.", "With moments on an open 5f shell, the gap in r²SCAN+rVV10 was typically one to two thirds of HSE06's in our tests, both without spin–orbit coupling, which may narrow them.", "r²SCAN+rVV10 can choose the wrong magnetic order, or give one to a crystal that really has none."], "caution": "The crystal's structure or ground state is in some doubt; see the notes after the results.", "values": {"mean_charges_e": {"K": 0.79, "Na": 0.85, "Pa": 1.94, "Te": -1.19}, "mean_basin_volumes_Å3": {"K": 22.5, "Na": 10.4, "Pa": 23.6, "Te": 52.0}}, "structure": {"cell": {"a": 7.927, "b": 13.729, "c": 8.459, "beta": 108.14}, "sites": [["K", "2a", 0, 0, 0], ["K", "4g", 0, 0.3406, 0], ["Na", "2d", 0, 0.5, 0.5], ["Pa", "4h", 0, 0.1676, 0.5], ["Te", "4i", 0.2218, 0, 0.7121], ["Te", "8j", 0.2472, 0.325, 0.7156]], "relaxed_in": "r²SCAN+rVV10", "starting_structure": "a calculated one from the Alexandria database"}, "ground_state": {"method": "r²SCAN+rVV10", "program": "our DFT code", "energy_above_hull_meV_per_atom": 0, "magnetic_order": "antiferromagnetic"}, "notes_on_the_results": {"notes": ["The remaining notes are on the crystal's structure and ground state.", "The ground state's moments on protactinium are the spins alone, without the orbital moments that spin–orbit coupling brings. The real moments on protactinium, and their order, may be quite different, or they may vanish."]}, "run_times": {"this_property": ["Our DFT code, r²SCAN+rVV10 single point with Bader charges (12 atoms, 100 k-points, spin-polarised): 5.8 min on 16 vCPUs (Intel Xeon)."]}}